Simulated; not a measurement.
{"formula": "C10H13NO5", "space_group": "P-1", "property": "effective masses", "method": {"name": "r²SCAN+rVV10 without spin–orbit coupling or phonons, as the bare bands' conductivity masses, averaged over each edge's carriers at 300 K", "program": "The DFT code and BoltzTraP2 26.3.1"}, "notes": ["A carrier's mass is the harmonic mean over directions.", "The distance to the next band is the least at one k-point, among the states within 0.1 eV of the edge.", "A density-of-states mass gives the effective density of states at 300 K, and can lie under the conductivity mass where a band isn't parabolic.", "Values are capped at 50 mₑ. A heavier mass is only rough, and the interpolation's noise can make it far too light.", "Coordinates of k are in the reciprocal axes of the conventional cell.", "The remaining notes are on the crystal's structure and ground state.", "In a crystal of molecules, the gap in r²SCAN+rVV10 was typically 35 to 45% narrower than by G₀W₀ in our tests."], "values": {"electron_mass_mₑ": 6.4, "electron_masses_by_direction_mₑ": {"at 25° from a": 4.1, "at 24° from [01−1]": 6.3, "at 7° from [1−1−1]": 14}, "electron_density_of_states_mass_mₑ": 4.9, "effective_density_of_conduction_states_at_300_K_per_cm3": 2.7e+20, "conduction_bottom_at": "zone-boundary point k = (0.5, 0.5, 0)", "distance_to_the_next_conduction_band_eV": 0.08, "hole_mass_mₑ": 6.4, "hole_masses_by_direction_mₑ": {"at 6° from [1−10]": 2.8, "at 6° from [110]": 9.8, "normal to the ab plane": "over 50"}, "hole_density_of_states_mass_mₑ": 6.5, "effective_density_of_valence_states_at_300_K_per_cm3": 4.1e+20, "valence_top_at": "zone-boundary point k = (0, 0.5, 0)", "distance_to_the_next_valence_band_eV": 0.19}, "structure": {"cell": {"a": 7.525, "b": 7.562, "c": 9.812, "alpha": 79.34, "beta": 87.39, "gamma": 65.99}, "sites": [["C", "2i", 0.0096, 0.1509, 0.1484], ["C", "2i", 0.0561, 0.947, 0.7431], ["C", "2i", 0.1047, 0.7638, 0.9751], ["C", "2i", 0.1383, 0.5805, 0.2013], ["C", "2i", 0.2337, 0.9643, 0.7561], ["C", "2i", 0.2885, 0.7722, 0.9888], ["C", "2i", 0.3212, 0.5787, 0.2199], ["C", "2i", 0.3478, 0.879, 0.8753], ["C", "2i", 0.403, 0.3346, 0.8579], ["C", "2i", 0.397, 0.6743, 0.1158], ["H", "2i", 0.0304, 0.9862, 0.3526], ["H", "2i", -0.0071, 0.7026, 0.5376], ["H", "2i", 0.072, 0.5107, 0.2811], ["H", "2i", 0.1031, 0.3313, 0.9287], ["H", "2i", 0.1465, 0.1646, 0.1563], ["H", "2i", 0.1886, 0.5361, 0.6015], ["H", "2i", 0.2799, 0.0473, 0.6709], ["H", "2i", 0.3155, 0.0361, 0.4315], ["H", "2i", 0.3631, 0.2147, 0.4398], ["H", "2i", 0.3112, 0.7323, 0.4933], ["H", "2i", 0.4026, 0.501, 0.3163], ["H", "2i", 0.4856, 0.8896, 0.8833], ["H", "2i", 0.4845, 0.7266, 0.3933], ["O", "2i", 0.1316, 0.6372, 0.5198], ["O", "2i", 0.2597, 0.181, 0.4126], ["O", "2i", 0.2987, 0.332, 0.9612], ["O", "2i", 0.3535, 0.3481, 0.7345], ["O", "2i", 0.416, 0.7789, 0.4745], ["N", "2i", 0.0377, 0.6702, 0.0837]], "relaxed_in": "r²SCAN+rVV10", "starting_structure": "a measured one from the Crystallography Open Database"}, "ground_state": {"method": "r²SCAN+rVV10", "program": "dft", "energy_above_hull_meV_per_atom": 135, "magnetic_order": "none"}, "notes_on_the_results": {"notes": ["Holes, whose edge lies at the zone-boundary point k = (0, 0.5, 0): 2.78 mₑ at 6° from [1−10], 9.85 at 6° from [110] and 150 normal to the ab plane, with a harmonic mean of 6.42. Their density-of-states mass, with all bands and valleys, is 6.47 mₑ. At the edge's own wavevector, the next band lies 0.42 eV lower. Among the states within 0.1 eV of the edge, that vertical distance falls to about 0.19 eV.", "The remaining notes are on the crystal's structure and ground state.", "Its volume ends 9% smaller than in the measured structure from which it began. The calculation leaves out thermal and zero-point expansion."], "on_the_method": {"known_error": "We have no test on crystals of molecules or on bands as narrow as its electrons' and holes', whose masses depend strongly on the functional, and whose real carriers often hop as small polarons."}}, "run_times": {"this_property": ["r²SCAN+rVV10 single point with band energies, 4 runs (58 atoms, 18 k-points): from 16 s (bands at 61 k-points) to 50 s (bands at 320 k-points) on 16 vCPUs (AMD EPYC), summing to 2.4 min.", "BoltzTraP2, band interpolation and Boltzmann transport (58 atoms, 6 bands, 312 irreducible k-points): 3 s on 4 vCPUs (AMD EPYC).", "Together these used 38 vCPU-minutes."]}}